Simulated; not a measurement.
{"property": "migration barrier of a dopant or an impurity", "host": "Al2O3", "host_structure": "corundum", "guest": "Pd", "defect": "interstitial Pd", "charge": 0, "unpaired_electrons": 0, "choice_of_charge": "A rough first look in r²SCAN tried the charges +2, +1 and 0. This one was taken as the lowest of those over part of the gap. It needn't be the stable one at a given Fermi level.", "definition": "The highest point of the lowest path that was found on which the guest can travel without end in at least one direction, counted from the defect's lowest form (a form is a relaxed local minimum), at a fixed charge and spin. As for diffusion in equilibrium, the path needn't pass through that form, though a guest that starts there has to get out of it first. The guest may take a host atom's site while that atom stays beside it (within 3.3 Å for the lowest form, unless the path has a lower one, and about 4.7 Å on the way, or 0.3 Å more in the larger cell). It leaves out the energy to form the defect, and any trapping at others.", "method": "Plane-wave PAW DFT in our DFT code, on the host's r²SCAN lattice, with the supercell fixed and all atoms free. Forms were relaxed from many starts and joined by climbing-image elastic bands, in r²SCAN at 420 eV, in 80 sites with one mean-value k-point. The search then went on from its low forms and hops in 270 sites with the Γ point. In all it took 59 relaxations and 56 bands in r²SCAN. r²SCAN's barrier is from single points on the deciding structures, at 520 eV with one mean-value k-point. HSE06's adds to each of those the change from r²SCAN to HSE06 in the 80-site cell, where both relaxed the forms and the bands. HSE06 had no search of its own. The barrier has no spin polarisation. Single points at 420 eV, with the searches' k-points, then tested the lowest form and the highest saddle against r²SCAN's triplet and, if that lay under 2.5 eV above, against a start with opposite spins. Warnings about magnetism can come from those. There is no zero-point, thermal, spin–orbit or added dispersion term.", "known_errors": "Against measured barriers of interstitials, r²SCAN missed 13 in covalent semiconductors, mostly silicon, by 0.11 eV on average (at worst 0.75 too low); 5 of H, Li and He in TiO₂, SnO₂ and In₂O₃ by 0.42 eV on average (at worst 1.15 too low); and 10 loosely measured ones, most in nitrides, by 0.43 eV on average (at worst 1.15 too low). HSE06 did about as well. None was of a halogen or in HfO₂, ZrO₂ or Al₂O₃, and a measured barrier can include trapping or be along a harder direction. The search can miss a lower form or path. A second one, with other random starts and twice the effort, moved 3 of 97 barriers by over 0.1 eV. VASP, on the same structures, came within 0.02 eV of 18 r²SCAN barriers of closed-shell defects in hosts with a gap, on average, and 0.11 at worst.", "migration_barrier_eV": {"r2SCAN": 1.61, "HSE06": 1.54}, "r2SCAN_barrier_is_for_travel": "within the (0 0 1) plane", "directions": {"about": "These are r²SCAN's as relaxed, and those by extent count from form A. Directions and planes are in the conventional cell, and stand for their equivalents, which together may span more dimensions than one path does. All but the lowest had a lighter search, and so are upper bounds.", "r2SCAN_barriers_by_extent_of_travel_eV": {"within the (0 0 1) plane": 1.61, "in all three dimensions": 1.98}}, "path": {"about": "Structures and energies here are r²SCAN's as relaxed, before the final single points, and energies count from form A. A letter stands for all of a form's copies by symmetry, and a hop may be taken either way. Up to five of the lowest forms are listed, with those on the path. Other atoms than those named may lie well off their sites.", "forms": {"A": {"r2SCAN_energy_eV": 0.0, "is": "Pd between the sites. Nearest to the guest are 3 O at 2.08 to 2.13 Å, 4 Al at 2.22 to 2.41 Å and 3 O at 2.45 to 2.60 Å."}, "B": {"r2SCAN_energy_eV": 1.46, "is": "Pd between the sites, with a displaced Al atom 2.4 Å from it. Nearest to the guest are 2 O at 1.99 to 2.00 Å, 1 O at 2.21 Å, 3 Al at 2.23 to 2.41 Å and 1 O at 2.45 Å."}}, "hops": [{"hop": 1, "between": ["A", "A"], "largest_moves": "Pd by 3.9 Å", "r2SCAN_energies_along_it_eV": [0.0, 0.49, 1.0, 1.19, 1.4, 1.61, 1.44, 1.15, 1.0, 0.43, 0.0], "is_the_highest": true}, {"hop": 2, "between": ["A", "A"], "largest_moves": "Pd by 0.7 Å", "r2SCAN_energies_along_it_eV": [0.0, 0.03, 0.07, 0.03, 0.0]}], "a_sequence_of_hops_that_repeats": [1, 2, 2], "at_the_highest_saddle": "Nearest to the guest are 5 O at 2.02 to 2.37 Å and 3 Al at 2.27 to 2.32 Å."}, "r2SCAN_as_relaxed_by_sites_in_the_supercell_eV": {"80": 1.37, "270": 1.61, "80, for the larger cell's form and saddle": 1.37}, "structures": {"about": "The cells are the host's r²SCAN ones. The atoms are those within 4.5 Å of the guest, in Å from it, as r²SCAN relaxed them. The saddle needn't lie beside the lowest form.", "space_group": "R-3c (167)", "conventional_cell_ang": [[4.759, 0.0, 0.0], [-2.379, 4.121, 0.0], [0.0, 0.0, 12.995]], "supercell_ang": [[-7.138, -12.364, 0.0], [-7.138, 12.364, 0.0], [0.0, -8.242, -12.995]], "lowest_form": ["Pd 0.00 0.00 0.00", "O 1.23 -0.15 1.67", "O 0.24 1.77 -1.07", "O 0.17 -1.69 -1.30", "Al -0.77 -0.15 -2.08", "Al -0.64 -0.06 2.23", "Al 1.86 1.46 -0.20", "Al 1.88 -1.44 0.49", "O -1.58 1.40 1.24", "O -1.41 -1.57 1.26", "O -2.37 -0.16 -1.04", "O 2.50 -0.15 -0.95", "Al -0.60 2.77 0.33", "Al -0.64 -2.84 -0.16", "O 1.05 2.57 1.21", "O 0.83 -2.80 1.18", "Al 1.73 -1.43 -2.30", "O 0.80 -0.05 -3.18", "Al -3.01 1.35 -0.14", "Al -3.03 -1.42 0.35", "Al 1.79 1.33 2.58", "O -2.08 2.72 -0.98", "O 0.10 1.23 3.42", "Al -0.62 2.75 -2.33", "O -2.31 -2.68 -0.97", "O -1.36 1.23 -3.18", "O 3.24 1.35 1.18", "O 0.04 -1.35 3.48", "O 2.49 -2.66 -0.94", "O -1.46 -1.32 -3.27", "Al -0.64 -2.80 2.53", "O -3.73 0.08 1.19", "O -2.10 -0.02 3.40", "O 3.50 -1.53 1.22", "O 2.74 2.79 -0.99", "Al -3.08 -1.44 -2.31", "Al -3.01 1.36 2.52", "O 0.10 4.10 -0.99", "O 1.03 2.87 -3.19", "O 2.76 -0.01 3.46", "O 0.11 -4.32 -0.97", "O -1.35 -4.07 1.19", "O 1.06 -2.93 -3.20"], "highest_saddle": ["Pd 0.00 0.00 0.00", "O 0.76 1.30 1.35", "O 1.28 -0.35 -1.70", "O 0.26 -1.91 1.09", "Al -0.50 -0.42 -2.18", "Al -0.51 -0.41 2.21", "Al 2.03 1.13 0.10", "O -2.08 -0.36 0.99", "O -1.45 1.08 -1.53", "O -1.25 -1.93 -1.49", "O 1.22 2.28 -1.36", "Al -2.78 0.94 -0.01", "O 2.88 -0.38 0.80", "Al -0.45 2.48 1.72", "Al 1.92 -1.75 1.69", "Al -0.46 -3.07 -0.02", "O 1.19 -0.52 3.05", "Al -0.43 2.46 -2.20", "O -2.07 2.49 0.79", "O -1.17 1.15 3.03", "Al 2.01 0.98 -2.70", "Al 2.01 -1.84 -2.25", "O 0.99 -3.11 -1.38", "O 0.23 1.01 -3.50", "Al -2.88 -1.77 1.68", "O 3.40 1.02 -1.35", "O -1.42 -1.76 3.06", "O -3.56 -0.26 -1.38", "O 2.78 2.62 0.79", "O -2.13 -3.23 0.79", "O 0.49 3.83 0.83", "O 0.33 -1.70 -3.55", "O -1.99 -0.44 -3.48", "Al -2.93 -1.78 -2.20", "Al -2.89 1.09 -2.70", "Al -0.52 -3.19 -2.71", "O 1.06 2.59 3.21", "O 2.66 -3.23 0.81", "O 3.61 -1.86 -1.38", "Al 1.93 3.80 -0.51", "O -1.19 3.89 -1.37", "Al 1.89 1.04 3.78", "Al 4.31 -0.37 -0.52", "O -3.59 2.28 -1.37"]}, "warnings_in_any_run_including_those_set_aside": {"cutoff_below_recommended": "The cutoff of 420 eV is below the recommended 500 eV.", "changed_orbitals": "An atom's p, d or f electrons moved to other orbitals or atoms between two SCF runs.", "neb_end_point": "The last end point is at least 0.307 eV higher than another geometry on the same side of the energy maximum, so the barrier from this end point is underestimated."}, "run_times": ["a first look at one charge, with several r²SCAN relaxations side by side, in our DFT code (81 atoms): 142 s on 16 vCPUs (AMD EPYC).", "a stretch of the search, which is many r²SCAN relaxations and elastic bands, in our DFT code, 2 runs (81 to 271 atoms): 1,968 to 3,666 s each on 16 vCPUs (AMD EPYC).", "r²SCAN single point, in our DFT code, 2 runs (81 atoms): 12 to 14 s each on 16 vCPUs (AMD EPYC).", "r²SCAN single point, at the higher cutoff and on the finer mesh, in our DFT code, 2 runs (271 atoms): 44 s each on 16 vCPUs (AMD EPYC).", "relaxations in r²SCAN and then in HSE06, in our DFT code (81 atoms): 53 s on 16 vCPUs (AMD EPYC).", "elastic bands in r²SCAN and then in HSE06, with their ends' relaxations, in our DFT code (81 atoms): 370 s on 16 vCPUs (AMD EPYC).", "HSE06 single point, in our DFT code (81 atoms): 27 s on 16 vCPUs (AMD EPYC).", "r²SCAN single points that test a closed shell against spin-polarised states, in our DFT code, 3 runs (81 to 271 atoms): 30 to 111 s each on 16 vCPUs (AMD EPYC)."]}